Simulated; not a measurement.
{"formula": "Zr3VSe6", "space_group": "R-3", "property": "electric field gradients and quadrupole couplings", "method": {"name": "r²SCAN", "program": "dft", "known_error": "In our tests on 74 crystals, none a known magnet or with a U, 83 quadrupole couplings lay typically 10% from the measured ones, but small ones can be far off, and in four salts with nearly degenerate d orbitals Fe's Mössbauer splittings were mostly 1.6 to 3 times too large."}, "notes": ["The gradients are for atoms at rest. Vzz is the tensor's principal value of largest size. A coupling is the size of eQVzz/h, for the isotope's tabulated quadrupole moment Q (Stone, IAEA, INDC(NDS)-0833, 2021). A site's number counts its element's sites in the structure's order.", "The gradients are those of the magnetic state, whose order, uneven filling of the orbitals or slight distortion can give a site a gradient or an asymmetry that the structure's symmetry forbids. Where it makes a site's atoms differ, the largest is given. An NQR line leaves out the hyperfine field of that order, which would split it.", "The remaining notes are on the crystal's structure and ground state.", "Without a U, r²SCAN can turn an insulating sulfide or selenide with moments into a metal, as r²SCAN did GaV₄S₈ in our tests, though most such metals had no gap in HSE06 either.", "r²SCAN can give a metal moments that are too large, or that the real one lacks, and can choose the wrong order."], "caution": "Some of these results are doubtful; see the notes after them.", "structure": {"cell": {"a": 6.476, "c": 18.942}, "sites": [["Zr", "3a", 0, 0, 0], ["Zr", "6c", 0, 0, 0.3304], ["V", "3b", 0, 0, 0.5], ["Se", "18f", 0.0017, 0.3382, 0.2465]], "relaxed_in": "r²SCAN", "starting_structure": "a guess, made by putting other elements into another crystal's structure, and relaxing or resizing it with learned potentials"}, "values": {"sites": {"Zr1": {"Vzz_1e21_V_per_m2": -3.37, "asymmetry": 0.0, "isotope": "91Zr", "quadrupole_coupling_size_MHz": 14.4, "highest_NQR_line_MHz": 4.31}, "Zr2": {"Vzz_1e21_V_per_m2": -5.0, "asymmetry": 0.0, "isotope": "91Zr", "quadrupole_coupling_size_MHz": 21.3, "highest_NQR_line_MHz": 6.39}, "V": {"Vzz_1e21_V_per_m2": -0.51, "asymmetry": 0.0, "Vzz_axis": "along c", "isotope": "51V", "quadrupole_coupling_size_MHz": 0.639, "highest_NQR_line_MHz": 0.137}, "Se": {"Vzz_1e21_V_per_m2": -4.57, "asymmetry": 0.78}}}, "ground_state": {"method": "r²SCAN", "program": "dft", "energy_above_hull_meV_per_atom": 0, "magnetic_order": "antiferromagnetic"}, "notes_on_the_results": {"notes": ["By Löwdin's projections, V's d orbitals hold 3.79 electrons, and dxy + dx²−y² − (dxz + dyz)/2 − dz² is 0.00, with z along the axis of Vzz. These counts move charge from anions to cations, so they compare only between sites with like neighbours, and to about 0.03 electron. A positive imbalance makes Vzz more positive, but uneven p orbitals, which aren't counted, often outweigh it.", "At Zr1, Zr2 and Se, a coarser mesh of k-points may change the gradient by up to a quarter, or by 0.04 × 10²¹ V/m² where it is small."]}, "run_times": {"this_property": ["r²SCAN single point with electric field gradients, 2 runs (20 atoms, spin-polarised): 45 s (242 k-points) and 59 s (400 k-points) on 16 vCPUs (AMD EPYC).", "r²SCAN single point (20 atoms, 256 k-points, spin-polarised): 53 s on 16 vCPUs (AMD EPYC).", "Together these used 42 vCPU-minutes."]}}